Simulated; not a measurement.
{"formula": "Hg2TeS", "space_group": "P-4m2", "property": "optical response and colour of a metal", "method": {"name": "r²SCAN+rVV10", "program": "dft", "known_error": "In our tests on 21 metals, its reflectance near 633 nm missed the measured one by 4 percentage points in the median, but by 19 to 28 in copper, TiN and AuAl₂, and in an earlier test by 38 in VN."}, "notes": ["The spectrum is that of independent particles, without local fields or spin–orbit coupling. The free electrons' damping isn't calculated, but taken as 0.1 eV. The transitions between bands are smeared by 0.1 eV, and their lifetimes, which would smooth peaks and dips, are left out.", "A reflectance is a flat surface's at normal incidence, and the colour is that of its mirror reflection in daylight. They and ε are means over polarisations. The film is free-standing and has that mean ε, and the sunlight is AM1.5G. The sphere is far smaller than the wavelength, and a value for a range is a mean over photon energy."], "caution": "Some of these results are doubtful; see the notes after them.", "values": {"unscreened_plasma_energy_of_free_electrons_eV": null, "polarisation_of_plasmon_and_onset": "none, as they are those of the mean ε", "lowest_plasmon_eV": null, "interband_onset_eV": null, "reflectance_percent": {"450 nm": 30, "550 nm": 31, "633 nm": 32, "650 nm": 32}, "permittivity_at_633_nm": {"ε1": 9.6, "ε2": 6.7}, "interband_ε2": {"0.5 eV": 4.6, "0.75 eV": 4.4, "1 eV": 4.2, "1.25 eV": 4.2, "1.5 eV": 4.8, "2 eV": 6.9, "3 eV": 7.3, "5 eV": 9.6}, "colour_CIELAB": {"L*": 63, "a*": 1, "b*": 2, "C*": 2}, "sunlight_absorbed_by_an_opaque_piece_percent": 69, "daylight_through_a_10_nm_film_percent": 49, "width_of_hyperbolic_range_eV": 0.0, "absorption_of_a_small_sphere_in_water_um2_per_um3": {"400 to 700 nm": 10, "700 to 1350 nm": 3.1}, "mean_interband_ε2_from_800_to_2500_nm": 4.4}, "structure": {"cell": {"a": 4.406, "c": 6.179}, "sites": [["Hg", "2g", 0, 0.5, 0.278], ["Te", "1a", 0, 0, 0], ["S", "1c", 0.5, 0.5, 0.5]], "relaxed_in": "r²SCAN+rVV10", "starting_structure": "a calculated one from the Open Quantum Materials Database"}, "ground_state": {"method": "r²SCAN+rVV10", "program": "dft", "energy_above_hull_meV_per_atom": 53, "magnetic_order": "none"}, "notes_on_the_results": {"notes": ["In this method it is a semimetal, whose few free carriers depend on how the Fermi level is smeared. Their plasma energy comes out about 0.2 eV, which is too rough to count as a value, and the plasmon gets none either.", "Up to 8 eV, the mean ε₂ of the transitions between bands has local peaks of 8.3 at 3.2 eV, 9.6 at 5.0 eV and 7.8 at 6.5 eV. It is already over 1 at 0.3 eV, the lowest energy that is looked at, so no onset is given.", "At 633 nm, depending on the polarisation, it reflects 30% across c and 35% along c, a contrast of 5 points.", "The absorption of a small sphere of it in water has no strong, clear peak between 0.5 and 5 eV, but rises to 38 μm² per μm³ by 5 eV. The sphere's plasmon needs ε₁ near −3.5 and a small ε₂.", "From 5.21 eV to 5.61 eV, ε₁ is negative for one polarisation and positive for another, and that is the widest of several such stretches. But to count as hyperbolic it has to be larger in size than ε₂ in both, and no such range is 0.05 eV wide. Within that stretch it comes nearest at 5.40 eV, where ε is 1.1 + 6.8i across c and −1.1 + 7.2i along c.", "The remaining notes are on the crystal's structure and ground state.", "Another structure of this formula, one from Alexandria in space group I-42d, lies 18 meV per atom below the crystal.", "The ground state's bands, in r²SCAN+rVV10, touch or overlap only slightly, and that functional can close a real gap."]}, "run_times": {"this_property": ["r²SCAN+rVV10 single point with independent-particle optics (4 atoms, 490 k-points, 33 empty bands): 8.5 min on 4 vCPUs (AMD EPYC)."]}}